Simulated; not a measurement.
{"formula": "GaPaI6", "space_group": "C2/m", "property": "refractive index and optical absorption", "method": {"name": "r²SCAN+rVV10 by independent particles, moved to HSE06's gap, without excitons, local fields, phonons or spin–orbit coupling", "program": "dft", "known_error": "In our tests on 54 crystals with direct gaps over 1.2 eV, it missed the refractive index measured below the gap by 3% on average, while Abbe numbers were about a quarter too high, and absorption near the edge was often only half the measured."}, "notes": ["Local fields would lower the index and the absorption most for light polarised perpendicular to its layers. In our tests on four layered semiconductors, that index less the one within the layers was 0.2 to 0.6 too high, so a large birefringence may be half the real one, and a small one many times too small or of the wrong sign. If p, d or f levels of Pa and I form a band edge, spin–orbit coupling mixes them, which can brighten a weak or forbidden transition, though not one that parity forbids, and can shrink the spread between polarisations. r²SCAN+rVV10 misplaces the f levels of Pa, so the transitions from or to them are unreliable.", "The onsets share the error of HSE06's gap. In our three tests on gaps that end in an empty f level, HSE06 without spin–orbit coupling lay 0 to 1.1 eV above the measured optical gap.", "Coordinates of k are in the reciprocal axes of the conventional cell.", "The remaining notes are on the crystal's structure and ground state.", "Few compounds of Pa have been made, so a missing competing phase is likelier than usual.", "Where empty 5f levels set the gap, that in r²SCAN+rVV10 can be far narrower than a hybrid functional's, and we haven't tested it against measurement.", "With spin–orbit coupling a gap in r²SCAN+rVV10 is usually too narrow, so it needn't be nearer the real one than the gap without."], "caution": "Some of these results are doubtful; see the notes after them.", "values": {"refractive_index_at_long_wavelengths": 2.34, "electronic_permittivity": 5.5, "refractive_index_at_589_nm": 2.76, "refractive_index_at_589_nm_by_polarisation": {"along b": 2.44, "at 26° from c": 2.83, "at 44° from a": 2.97}, "birefringence_at_long_wavelengths": 0.208, "birefringence_at_589_nm": 0.529, "abbe_number": null, "onset_of_direct_absorption_at_1_per_μm_eV": 2.15, "onset_above_band_gap_eV": 0.43, "onset_of_direct_absorption_at_10_per_μm_eV": 2.4, "direct_absorption_at_589_nm_per_μm": 0.39, "efficiency_of_an_ideal_solar_cell_0.5_μm_thick_by_direct_absorption_percent": 15.9}, "structure": {"cell": {"a": 7.638, "b": 12.467, "c": 7.537, "beta": 107.49}, "sites": [["Ga", "2a", 0, 0, 0], ["Pa", "2d", 0, 0.5, 0.5], ["I", "4i", 0.2504, 0, 0.7292], ["I", "8j", 0.2277, 0.3352, 0.7434]], "relaxed_in": "r²SCAN+rVV10", "starting_structure": "a calculated one from the Alexandria database"}, "ground_state": {"method": "r²SCAN+rVV10", "program": "dft", "energy_above_hull_meV_per_atom": 29, "magnetic_order": "none"}, "notes_on_the_results": {"notes": ["Every transition is moved up by 0.83 eV, which makes the least direct gap 1.84 eV, as in HSE06. The band gap in HSE06 is 1.72 eV, and without phonons nothing is absorbed between the two.", "The transition across r²SCAN+rVV10's least direct gap, at the zone-boundary point k = (0, 0, 0.5), is forbidden or nearly so: its Kane energy 2|p|²/m is under 0.01 eV. The first transition at that point whose mean Kane energy is 1 eV or more lies 1.92 eV higher.", "Direct absorption that is under 1 per μm, but can still matter in a thick piece, begins at the least direct gap of 1.84 eV.", "Some polarisation reaches 1 per μm at 2.12 eV, and at 2.21 eV all of them do, a spread of 0.09 eV. The first polarisation lies at 47° from c and the last at 35° from c, 82° apart.", "Up to 9 eV, the mean ε₂, smoothed by 0.1 eV, has peaks of 4.6 at 2.9 eV, 4.3 at 3.9 eV and 9.4 at 5.5 eV.", "Light of 589 nm lies above the direct gap, so the index there is the real part of a complex one, which we haven't tested and which can change fast with the wavelength. The mean index rises by 0.1502 from 656 to 486 nm, for an Abbe number of 11.7, which doesn't count, since the crystal absorbs at or near those wavelengths.", "Sunlight (AM1.5G) offers 22.0 mA/cm² above the band gap of 1.72 eV, of which a film 500 nm thick on a mirror, with no reflection at its front, absorbs 12.3 by direct transitions. With only the radiative loss of a perfect absorber with that gap, a film's efficiency would be 15.9%.", "Spin–orbit coupling, which is left out, narrows the least direct gap by 0.18 eV, and may move the onsets by as much. The absorption at 589 nm could then be much stronger."]}, "run_times": {"this_property": ["HSE06 single point with band energies (8 atoms, 45 k-points, bands at 7 k-points): 2.5 min on 16 vCPUs (AMD EPYC).", "r²SCAN+rVV10 single point with independent-particle optics (8 atoms, 60 k-points, 30-point k-mesh for the optics, 133 bands, k·p interpolation between the k-points): 2.1 min on 4 vCPUs (Intel Xeon).", "r²SCAN+rVV10 single point with independent-particle optics (8 atoms, 60 k-points, 1 k-point for the optics, 28 empty bands): 69 s on 4 vCPUs (Intel Xeon).", "Together these used 53 vCPU-minutes."]}}